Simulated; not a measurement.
{"formula": "Ce5Sn3", "space_group": "I4/mcm", "property": "a calculation that gave no result", "of": {"calculation": "small strains"}, "method": {"name": "small strains, for the crystal as relaxed in r²SCAN", "program": "The DFT code for the ground state"}, "notes": ["The remaining notes are on the crystal's structure and ground state.", "r²SCAN leaves the 4f electron of trivalent Ce at the Fermi level, which can make an insulator a metal. A partly filled 4f shell has several states in r²SCAN, and a calculation can end in one that is up to 0.1 eV per atom above the lowest.", "r²SCAN can give a metal moments that are too large, or that the real one lacks, and can choose the wrong order."], "caution": "The crystal's structure or ground state is in some doubt; see the notes after the results.", "structure": {"cell": {"a": 8.476, "c": 14.209}, "sites": [["Ce", "4c", 0, 0, 0], ["Ce", "16l", 0.1661, 0.6661, 0.1522], ["Sn", "4a", 0, 0, 0.25], ["Sn", "8h", 0.3671, 0.8671, 0]], "relaxed_in": "r²SCAN", "starting_structure": "a calculated one from the Materials Project"}, "ground_state": {"method": "r²SCAN", "program": "dft", "energy_above_hull_meV_per_atom": 46, "magnetic_order": "antiferromagnetic"}, "notes_on_the_results": {"notes": ["A strained cell's electrons did not reach self-consistency.", "The remaining notes are on the crystal's structure and ground state.", "The crystal lies 46 meV per atom above another structure of this formula, a measured one (COD 1527416) in space group I4/mcm too but with its atoms arranged differently.", "In its magnetic order, a distortion shifts atoms by up to 0.06 Å, which is averaged out in the structure that is given."]}, "run_times": {"this_calculation": ["r²SCAN relaxation in a fixed cell for the elastic constants, with its SCF unconverged, 4 runs (32 atoms, 245 k-points, spin-polarised): 34 min to 1.8 h each on 32 vCPUs (Intel Xeon), summing to 4.6 h."]}}